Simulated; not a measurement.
{"formula": "Tl2HfTe3O12", "space_group": "R-3m", "property": "electric field gradients and quadrupole couplings", "method": {"name": "r²SCAN", "program": "dft", "known_error": "In our tests on 74 crystals, 83 quadrupole couplings of various elements lay typically 10% from the measured ones, and within 25% four times in five, though small ones can be far off."}, "notes": ["The gradients are for atoms at rest. Vzz is the tensor's principal value of largest size. A coupling is the size of eQVzz/h, for the isotope's tabulated quadrupole moment Q (Stone, IAEA, INDC(NDS)-0833, 2021). A site's number counts its element's sites in the structure's order.", "Spin–orbit coupling is left out, which can move the gradients at and beside Tl, Hf and Te. In our tests it moved some heavy elements' by next to nothing, and Bi's in Bi₂Se₃ by over half.", "We haven't compared a gradient at Tl with measurement, so the known error doesn't cover it.", "The remaining notes are on the crystal's structure and ground state.", "The gap in r²SCAN is typically 20 to 30% too narrow, by our tests."], "values": {"sites": {"Tl": {"Vzz_1e21_V_per_m2": -1.03, "asymmetry": 0.0}, "Hf": {"Vzz_1e21_V_per_m2": -8.87, "asymmetry": 0.0, "isotope": "177Hf", "quadrupole_coupling_size_MHz": 723, "highest_NQR_line_MHz": 155}, "Te": {"Vzz_1e21_V_per_m2": -17.0, "asymmetry": 0.31}, "O1": {"Vzz_1e21_V_per_m2": 14.1, "asymmetry": 0.61, "Vzz_axis": "at right angles to c", "isotope": "17O", "quadrupole_coupling_size_MHz": 8.74, "highest_NQR_line_MHz": 2.46}, "O2": {"Vzz_1e21_V_per_m2": 12.7, "asymmetry": 0.13, "Vzz_axis": "towards a neighbouring Te", "isotope": "17O", "quadrupole_coupling_size_MHz": 7.85, "highest_NQR_line_MHz": 2.35}}}, "structure": {"cell": {"a": 7.218, "c": 18.055}, "sites": [["Tl", "6c", 0, 0, 0.3657], ["Hf", "3a", 0, 0, 0], ["Te", "9d", 0.5, 0, 0.5], ["O", "18h", 0.131, 0.869, 0.1884], ["O", "18h", 0.1347, 0.8653, 0.9347]], "relaxed_in": "r²SCAN", "starting_structure": "a calculated one from the Alexandria database"}, "ground_state": {"method": "r²SCAN", "program": "dft", "energy_above_hull_meV_per_atom": 0, "magnetic_order": "none"}, "notes_on_the_results": {"notes": ["By Löwdin's projections, O1's p orbital along the axis of Vzz holds 1.45 electrons, and the two across it 1.82 each on average; O2's p orbital along the axis of Vzz holds 1.47 electrons, and the two across it 1.79 each on average. These counts move charge from anions to cations, so they compare only between sites with like neighbours, and to about 0.03 electron. In our tests such counts followed large changes of a gradient, but not always those of about 10%."]}, "run_times": {"this_property": ["r²SCAN single point with electric field gradients (18 atoms, 5×5×5 k-mesh): 24 s on 4 vCPUs (Intel Xeon).", "r²SCAN single point (18 atoms, 5×5×5 k-mesh): 28 s on 4 vCPUs (Intel Xeon).", "Together these used 3.5 vCPU-minutes."]}}